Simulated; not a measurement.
{"material": "YC₂ on β-Ga₂O₃(100)", "family": "contacts to zinc oxide and gallium oxide", "design": {"semiconductor": "beta-Ga2O3", "face": "(100)", "contact": "YC2"}, "name": "YC₂ on β-Ga₂O₃(100)", "semiconductor": "beta-Ga2O3", "semiconductor_face": "(100)", "contact": "YC2", "contact_structure": "relaxed from COD 1532420", "contact_space_group": "I4/mmm", "spin": "none, so any magnetic order is left out", "terminating_element": null, "segregated_element": null, "method": "Periodic cells of alternating semiconductor and contact, each with two interfaces and its own orientation of the contact, which takes the strain. The learned potential PET-MAD chose each cell's endings and arrangement. The DFT code then relaxed all but the semiconductor's middle in r²SCAN (PAW, 480 eV). A barrier joins r²SCAN's Fermi level to the bulk's HSE06 band edges through the electrostatic potential in that middle. It and the interface energy are means of the cell's two interfaces. The interface energy is against the bulk semiconductor and the strained contact, whose strain energy is the learned potential's, at the chemical potentials given, which are in the middle of any range that is left free, and against the pure element for any added atoms. That with no reservoir has each cell at the potentials that favour it least, of those that the two crystals allow. A relaxation has settled once its forces are under 0.12 eV/Å and the next step promises under 0.03 eV, or once they are under 0.35 eV/Å and two steps have gained under 0.03 eV.", "check_against_measurements": {"summary": "This method failed its comparison with measurements on such contacts. Against published electron barriers of 28 contacts on ZnO and β-Ga₂O₃, it was 0.57 eV off (root mean square), and 0.28 eV too low on average. The difference between two contacts was 0.75 eV off, which is worse than the 0.25 eV of predicting none, as it makes barriers vary with the metal far more than measured ones do. Compounds and interface energies are unchecked. That comparison came before the search was made to favour stoichiometric faces, and a rerun of most of its cases was still worse than predicting none. The calculated gaps of ZnO and β-Ga₂O₃ are only 2.50 and 4.19 eV, against a measured 3.35 (as quoted in Allen's thesis, University of Canterbury, 2008) and 4.88 (as quoted by Mock et al., Physical Review B 96, 245205, 2017), so hole barriers are probably too low. So these values are this method's, and aren't known to be a real contact's.", "properties": {}}, "notes": ["every interface is clean and at 0 K; the search lets the outer 3 to 4 Å of each crystal mix, which for a reactive metal can take up most or all of the contact, as that may be only 11 Å thick", "the search is short and can miss the lowest arrangement, and the barriers have no image lowering or band bending", "the k-mesh is shifted to leave out the zone's centre, so states at a band's very edge aren't sampled; a negative barrier means that the Fermi level lies in the band, and its size is rough", "in choosing the cells, any more or less O than a stoichiometric face has was priced at whichever end of the semiconductor's range of chemical potentials favours it least"], "caution": "Some of these results are doubtful; see the notes after them.", "electron_barrier_eV": -0.02, "hole_barrier_eV": 4.21, "hse06_band_gap_eV": 4.19, "interface_energy_J_per_m2": -1.43, "interface_energy_with_no_reservoir_J_per_m2": -0.07, "values_are": "means over the cells", "cells_without_a_result": 0, "barrier_standard_error_eV": 0.19, "barrier_standard_error_is": "from the 0.27 eV by which such a contact's cells usually scatter", "chemical_potentials_against_the_elements_eV": {"Ga": -2.61, "O": -1.74, "Y": -0.67, "C": -0.34}, "cells": [{"contact_face": "(100)", "contact_strains_percent": [5.3, -1.7], "area_angstrom2": 70.6, "formula": "C43Ga59O95Y25", "electron_barrier_eV": -0.12, "hole_barrier_eV": 4.31, "interface_energy_J_per_m2": -1.76, "rough_electron_barriers_at_the_semiconductors_upper_and_lower_faces_from_the_field_in_its_middle_eV": [-0.3, 0.05], "k_mesh": [4, 2, 1], "largest_force_eV_per_angstrom": 0.133, "relaxation_settled": true, "thickest_mixed_layer_angstrom": 1.8, "contact_atoms": 68, "contact_atoms_over_3.6_angstrom_from_the_semiconductors": 42, "structure_from_the_learned_potential": {"lattice_angstrom": [[6.077, 0.0, 0.0], [0.0, 11.616, 0.0], [1.749, 1.103, 38.217]], "species": ["C", "C", "C", "C", "C", "Y", "C", "Y", "Y", "Y", "O", "O", "O", "Y", "C", "O", "O", "O", "O", "Ga", "Ga", "Y", "Ga", "Ga", "Ga", "O", "O", "O", "O", "O", "O", "O", "O", "Ga", "Ga", "Ga", "Ga", "Ga", "Ga", "O", "Ga", "Ga", "O", "O", "O", "O", "O", "O", "O", "O", "O", "O", "O", "O", "O", "O", "O", "Ga", "Ga", "Ga", "Ga", "Ga", "Ga", "Ga", "Ga", "O", "O", "O", "O", "O", "O", "O", "O", "Ga", "Ga", "Ga", "Ga", "Ga", "Ga", "Ga", "Ga", "O", "O", "O", "O", "O", "O", "O", "O", "O", "O", "O", "O", "O", "O", "O", "O", "Ga", "Ga", "Ga", "Ga", "Ga", "Ga", "Ga", "Ga", "O", "O", "O", "O", "O", "O", "O", "O", "Ga", "Ga", "Ga", "Ga", "Ga", "Ga", "Ga", "Ga", "O", "O", "O", "O", "O", "O", "O", "O", "O", "O", "O", "O", "O", "Ga", "O", "Ga", "Ga", "O", "O", "Ga", "Ga", "Ga", "Ga", "Ga", "O", "O", "O", "O", "O", "O", "O", "O", "Ga", "Ga", "Ga", "Ga", "O", "O", "O", "O", "Ga", "Ga", "O", "O", "O", "Y", "O", "Y", "Y", "C", "C", "Y", "C", "C", "C", "C", "C", "C", "C", "C", "C", "C", "Y", "Y", "Y", "C", "C", "C", "Y", "Y", "Y", "C", "C", "C", "C", "C", "C", "Y", "Y", "Y", "C", "C", "C", "C", "C", "C", "Y", "Y", "Y", "C", "C", "C", "C", "C", "C", "Y", "Y", "Y", "C", "C", "C"], "cartesian_positions_angstrom": [[5.463, 5.14, -14.149], [4.211, 5.185, -14.129], [5.458, 1.431, -14.084], [4.195, 1.342, -14.046], [5.289, 9.032, -13.874], [1.803, 5.067, -13.831], [4.027, 9.108, -13.9], [1.792, 1.644, -13.693], [1.615, 8.343, -13.356], [5.606, 11.144, -12.443], [2.071, 3.481, -12.34], [1.573, 6.495, -12.259], [1.356, 0.664, -11.847], [3.921, 2.964, -11.226], [1.414, 9.531, -11.285], [4.59, 0.978, -11.223], [5.083, 4.704, -11.102], [4.473, 7.546, -10.922], [4.57, 10.031, -10.759], [3.088, 8.794, -10.612], [5.957, 8.63, -10.516], [1.125, 4.938, -10.391], [1.532, 11.283, -10.237], [4.446, 5.979, -9.918], [4.552, -0.019, -9.688], [2.843, 5.784, -9.135], [3.146, 2.938, -9.124], [0.158, 3.068, -9.087], [6.034, 6.077, -8.985], [2.884, 0.067, -9.023], [0.145, 0.08, -9.007], [3.017, 8.696, -8.752], [6.025, 8.773, -8.683], [4.703, 2.98, -7.998], [1.631, 2.883, -7.969], [1.498, 8.734, -7.705], [4.506, 8.75, -7.652], [3.004, 5.72, -7.108], [0.011, 5.741, -7.074], [4.559, 4.552, -7.092], [0.038, -0.012, -7.046], [2.998, -0.008, -7.031], [4.536, 10.458, -7.054], [1.53, 4.493, -7.068], [4.593, 1.39, -7.022], [1.556, 1.371, -6.908], [1.521, 10.362, -6.89], [1.518, 7.122, -6.846], [4.508, 7.127, -6.847], [-0.006, 5.947, -5.082], [-0.01, 0.168, -5.076], [3.03, 5.942, -5.077], [3.062, 0.17, -5.066], [0.0, 8.578, -4.931], [0.0, 2.77, -4.931], [3.038, 8.578, -4.931], [3.038, 2.77, -4.931], [1.519, 7.369, -4.864], [1.519, 1.561, -4.864], [4.557, 7.369, -4.864], [4.557, 1.561, -4.864], [0.0, 4.38, -4.054], [0.0, 10.188, -4.054], [3.038, 4.38, -4.054], [3.038, 10.188, -4.054], [1.519, 4.423, -3.02], [1.519, 10.231, -3.02], [4.557, 4.423, -3.02], [4.557, 10.231, -3.02], [1.519, 7.234, -2.931], [1.519, 1.426, -2.931], [4.557, 7.234, -2.931], [4.557, 1.426, -2.931], [3.038, 7.276, -1.897], [3.038, 1.469, -1.897], [0.0, 7.276, -1.897], [0.0, 1.469, -1.897], [1.519, 4.288, -1.087], [1.519, 10.096, -1.087], [4.557, 4.288, -1.087], [4.557, 10.096, -1.087], [3.038, 3.079, -1.02], [3.038, 8.886, -1.02], [0.0, 3.079, -1.02], [0.0, 8.886, -1.02], [3.038, 5.69, -0.913], [3.038, 11.498, -0.913], [0.0, 5.69, -0.913], [0.0, 11.498, -0.913], [1.519, 4.504, 0.913], [1.519, 10.312, 0.913], [4.557, 4.504, 0.913], [4.557, 10.312, 0.913], [1.519, 7.116, 1.02], [1.519, 1.308, 1.02], [4.557, 7.116, 1.02], [4.557, 1.308, 1.02], [3.038, 5.907, 1.087], [3.038, 0.099, 1.087], [0.0, 5.907, 1.087], [0.0, 0.099, 1.087], [1.519, 2.918, 1.897], [1.519, 8.726, 1.897], [4.557, 2.918, 1.897], [4.557, 8.726, 1.897], [3.038, 2.961, 2.931], [3.038, 8.769, 2.931], [0.0, 2.961, 2.931], [0.0, 8.769, 2.931], [3.038, 5.772, 3.02], [3.038, 11.58, 3.02], [0.0, 5.772, 3.02], [0.0, 11.58, 3.02], [4.557, 5.814, 4.054], [4.557, 0.006, 4.054], [1.519, 5.814, 4.054], [1.519, 0.006, 4.054], [3.038, 2.826, 4.864], [3.038, 8.634, 4.864], [0.0, 2.826, 4.864], [0.0, 8.634, 4.864], [4.557, 1.616, 4.931], [4.557, 7.424, 4.931], [1.519, 1.616, 4.931], [1.519, 7.424, 4.931], [4.576, 4.238, 5.054], [4.57, 10.049, 5.088], [1.5, 4.239, 5.056], [1.51, 10.049, 5.089], [3.032, 3.05, 6.861], [3.034, 8.86, 6.914], [0.004, 3.049, 6.94], [3.031, 5.716, 6.93], [0.008, 8.856, 6.963], [4.532, 4.487, 6.96], [3.034, 11.496, 7.027], [1.541, 4.474, 6.976], [4.549, 10.276, 7.047], [0.009, 11.472, 7.124], [0.004, 5.666, 7.135], [1.533, 10.266, 7.064], [3.028, 7.281, 7.89], [3.03, 1.496, 7.888], [0.006, 1.484, 7.964], [0.006, 7.308, 7.983], [4.452, 4.317, 8.856], [1.616, 4.342, 8.925], [4.512, 10.134, 8.996], [4.517, 1.51, 9.023], [4.511, 7.281, 9.029], [1.556, 1.549, 9.021], [1.56, 7.259, 9.031], [1.58, 10.15, 9.07], [6.059, 4.403, 9.647], [6.06, 10.191, 9.966], [3.055, 4.375, 9.992], [3.076, 10.186, 10.088], [6.004, 0.12, 10.924], [5.936, 5.734, 10.913], [6.004, 8.658, 10.952], [5.945, 3.064, 10.928], [4.615, 1.437, 10.974], [4.614, 7.347, 10.982], [3.254, 5.768, 11.253], [3.258, 2.991, 11.269], [3.198, 11.619, 11.349], [1.488, 1.554, 11.258], [3.199, 8.761, 11.367], [1.492, 7.226, 11.273], [4.787, 4.385, 12.427], [5.303, 1.769, 13.046], [5.301, 6.985, 13.051], [3.527, 10.198, 13.259], [1.099, 10.188, 13.548], [5.929, 10.192, 13.697], [6.007, 2.529, 13.764], [6.018, 6.239, 13.77], [4.052, 4.386, 15.146], [2.789, 4.389, 15.15], [2.571, 8.318, 15.215], [2.559, 0.454, 15.212], [3.829, 8.413, 15.279], [3.817, 0.357, 15.277], [0.151, 0.495, 15.29], [0.162, 8.272, 15.298], [0.385, 4.381, 15.44], [5.723, 6.365, 17.11], [5.702, 10.196, 17.109], [5.712, 2.41, 17.102], [3.327, 6.336, 16.908], [3.299, 10.193, 17.132], [3.317, 2.423, 16.916], [0.934, 6.345, 17.116], [0.907, 10.19, 17.122], [0.925, 2.426, 17.106], [2.686, 8.278, 18.893], [2.661, 0.509, 18.887], [2.737, 4.379, 18.795], [0.29, 8.269, 18.92], [0.268, 0.506, 18.88], [0.335, 4.373, 18.911], [3.969, 8.271, 18.9], [3.946, 0.511, 18.893], [4.019, 4.386, 18.806], [5.674, 10.198, 20.728], [5.746, 2.426, 20.659], [5.787, 6.335, 20.654], [3.283, 10.225, 20.803], [3.352, 2.449, 20.635], [3.39, 6.316, 20.614], [0.89, 10.197, 20.724], [0.959, 2.435, 20.667], [0.996, 6.322, 20.656], [2.574, 0.565, 22.642], [2.851, 4.371, 22.396], [2.735, 8.234, 22.493], [0.166, 0.507, 22.392], [0.454, 4.394, 22.447], [0.338, 8.234, 22.542], [3.841, 0.632, 22.587], [4.128, 4.371, 22.43], [4.01, 8.186, 22.541]]}, "structure_relaxed_in_r2scan": {"lattice_angstrom": [[6.077, 0.0, 0.0], [0.0, 11.616, 0.0], [1.787, 1.121, 38.026]], "species": ["C", "C", "C", "C", "C", "Y", "C", "Y", "Y", "Y", "O", "O", "O", "Y", "C", "O", "O", "O", "O", "Ga", "Ga", "Y", "Ga", "Ga", "Ga", "O", "O", "O", "O", "O", "O", "O", "O", "Ga", "Ga", "Ga", "Ga", "Ga", "Ga", "O", "Ga", "Ga", "O", "O", "O", "O", "O", "O", "O", "O", "O", "O", "O", "O", "O", "O", "O", "Ga", "Ga", "Ga", "Ga", "Ga", "Ga", "Ga", "Ga", "O", "O", "O", "O", "O", "O", "O", "O", "Ga", "Ga", "Ga", "Ga", "Ga", "Ga", "Ga", "Ga", "O", "O", "O", "O", "O", "O", "O", "O", "O", "O", "O", "O", "O", "O", "O", "O", "Ga", "Ga", "Ga", "Ga", "Ga", "Ga", "Ga", "Ga", "O", "O", "O", "O", "O", "O", "O", "O", "Ga", "Ga", "Ga", "Ga", "Ga", "Ga", "Ga", "Ga", "O", "O", "O", "O", "O", "O", "O", "O", "O", "O", "O", "O", "O", "Ga", "O", "Ga", "Ga", "O", "O", "Ga", "Ga", "Ga", "Ga", "Ga", "O", "O", "O", "O", "O", "O", "O", "O", "Ga", "Ga", "Ga", "Ga", "O", "O", "O", "O", "Ga", "Ga", "O", "O", "O", "Y", "O", "Y", "Y", "C", "C", "Y", "C", "C", "C", "C", "C", "C", "C", "C", "C", "C", "Y", "Y", "Y", "C", "C", "C", "Y", "Y", "Y", "C", "C", "C", "C", "C", "C", "Y", "Y", "Y", "C", "C", "C", "C", "C", "C", "Y", "Y", "Y", "C", "C", "C", "C", "C", "C", "Y", "Y", "Y", "C", "C", "C"], "cartesian_positions_angstrom": [[5.397, 5.097, -14.036], [4.145, 5.128, -14.031], [5.324, 1.421, -13.984], [4.053, 1.415, -13.908], [5.262, 9.063, -13.811], [1.741, 5.104, -13.816], [3.992, 9.091, -13.788], [1.659, 1.696, -13.712], [1.589, 8.382, -13.411], [5.616, 11.158, -12.393], [1.949, 3.537, -12.265], [1.528, 6.524, -12.215], [1.366, 0.685, -11.803], [3.877, 2.94, -11.354], [1.404, 9.544, -11.246], [4.631, 1.005, -11.136], [5.04, 4.657, -11.03], [4.463, 7.541, -10.869], [4.563, 10.034, -10.72], [3.078, 8.801, -10.618], [5.951, 8.633, -10.502], [1.103, 4.96, -10.458], [1.539, 11.301, -10.215], [4.421, 5.963, -9.894], [4.552, -0.019, -9.653], [2.816, 5.77, -9.099], [3.171, 2.915, -9.123], [0.191, 3.066, -9.037], [6.015, 6.062, -8.959], [2.892, 0.044, -8.968], [0.143, 0.06, -8.955], [3.015, 8.701, -8.726], [6.024, 8.774, -8.651], [4.715, 2.976, -8.022], [1.67, 2.893, -7.965], [1.498, 8.739, -7.696], [4.503, 8.751, -7.645], [3.006, 5.717, -7.115], [0.015, 5.726, -7.082], [4.557, 4.538, -7.066], [0.041, -0.016, -7.03], [2.999, -0.017, -7.014], [4.538, 10.441, -6.973], [1.542, 4.487, -7.008], [4.598, 1.39, -6.977], [1.566, 1.373, -6.874], [1.521, 10.354, -6.835], [1.517, 7.122, -6.822], [4.505, 7.124, -6.822], [-0.006, 5.954, -5.054], [-0.006, 0.176, -5.038], [3.032, 5.954, -5.038], [3.061, 0.178, -5.027], [0.0, 8.578, -4.931], [0.0, 2.77, -4.931], [3.038, 8.578, -4.931], [3.038, 2.77, -4.931], [1.519, 7.369, -4.864], [1.519, 1.561, -4.864], [4.557, 7.369, -4.864], [4.557, 1.561, -4.864], [0.0, 4.38, -4.054], [0.0, 10.188, -4.054], [3.038, 4.38, -4.054], [3.038, 10.188, -4.054], [1.519, 4.423, -3.02], [1.519, 10.231, -3.02], [4.557, 4.423, -3.02], [4.557, 10.231, -3.02], [1.519, 7.234, -2.931], [1.519, 1.426, -2.931], [4.557, 7.234, -2.931], [4.557, 1.426, -2.931], [3.038, 7.276, -1.897], [3.038, 1.469, -1.897], [0.0, 7.276, -1.897], [0.0, 1.469, -1.897], [1.519, 4.288, -1.087], [1.519, 10.096, -1.087], [4.557, 4.288, -1.087], [4.557, 10.096, -1.087], [3.038, 3.079, -1.02], [3.038, 8.886, -1.02], [0.0, 3.079, -1.02], [0.0, 8.886, -1.02], [3.038, 5.69, -0.913], [3.038, 11.498, -0.913], [0.0, 5.69, -0.913], [0.0, 11.498, -0.913], [1.519, 4.504, 0.913], [1.519, 10.312, 0.913], [4.557, 4.504, 0.913], [4.557, 10.312, 0.913], [1.519, 7.116, 1.02], [1.519, 1.308, 1.02], [4.557, 7.116, 1.02], [4.557, 1.308, 1.02], [3.038, 5.907, 1.087], [3.038, 0.099, 1.087], [0.0, 5.907, 1.087], [0.0, 0.099, 1.087], [1.519, 2.918, 1.897], [1.519, 8.726, 1.897], [4.557, 2.918, 1.897], [4.557, 8.726, 1.897], [3.038, 2.961, 2.931], [3.038, 8.769, 2.931], [0.0, 2.961, 2.931], [0.0, 8.769, 2.931], [3.038, 5.772, 3.02], [3.038, 11.58, 3.02], [0.0, 5.772, 3.02], [0.0, 11.58, 3.02], [4.557, 5.814, 4.054], [4.557, 0.006, 4.054], [1.519, 5.814, 4.054], [1.519, 0.006, 4.054], [3.038, 2.826, 4.864], [3.038, 8.634, 4.864], [0.0, 2.826, 4.864], [0.0, 8.634, 4.864], [4.557, 1.616, 4.931], [4.557, 7.424, 4.931], [1.519, 1.616, 4.931], [1.519, 7.424, 4.931], [4.571, 4.23, 5.025], [4.568, 10.044, 5.064], [1.499, 4.231, 5.027], [1.507, 10.044, 5.062], [3.03, 3.049, 6.835], [3.032, 8.855, 6.885], [0.001, 3.042, 6.901], [3.028, 5.714, 6.89], [0.005, 8.852, 6.934], [4.534, 4.489, 6.956], [3.032, 11.496, 6.994], [1.533, 4.479, 6.97], [4.548, 10.276, 7.054], [0.009, 11.475, 7.091], [-0.002, 5.684, 7.054], [1.533, 10.264, 7.074], [3.015, 7.27, 7.889], [3.019, 1.491, 7.892], [0.006, 1.479, 7.982], [0.002, 7.296, 7.99], [4.462, 4.328, 8.831], [1.596, 4.35, 8.889], [4.506, 10.137, 8.977], [4.51, 1.514, 8.993], [4.502, 7.27, 8.994], [1.552, 1.556, 9.004], [1.551, 7.247, 9.005], [1.585, 10.148, 9.048], [6.056, 4.386, 9.671], [6.059, 10.181, 9.959], [3.045, 4.362, 9.958], [3.077, 10.177, 10.102], [6.011, 0.142, 10.84], [5.932, 5.734, 10.89], [6.008, 8.618, 10.871], [5.946, 3.05, 10.91], [4.594, 1.418, 10.979], [4.592, 7.34, 10.983], [3.218, 5.765, 11.194], [3.228, 2.977, 11.214], [3.191, 11.631, 11.317], [1.467, 1.547, 11.339], [3.189, 8.736, 11.337], [1.469, 7.21, 11.342], [4.719, 4.386, 12.475], [5.294, 1.798, 12.978], [5.278, 6.952, 12.989], [3.433, 10.174, 13.373], [1.015, 10.19, 13.417], [5.839, 10.19, 13.54], [6.069, 2.484, 13.702], [6.078, 6.27, 13.696], [4.138, 4.363, 15.068], [2.872, 4.376, 15.044], [2.609, 8.332, 15.183], [2.596, 0.423, 15.158], [3.878, 8.404, 15.242], [3.863, 0.34, 15.23], [0.188, 0.453, 15.248], [0.199, 8.289, 15.222], [0.474, 4.395, 15.336], [5.76, 6.348, 17.02], [5.715, 10.177, 17.041], [5.744, 2.382, 17.013], [3.366, 6.352, 16.858], [3.307, 10.181, 17.075], [3.356, 2.406, 16.835], [0.977, 6.346, 17.025], [0.922, 10.187, 17.083], [0.959, 2.445, 17.021], [2.717, 8.283, 18.833], [2.688, 0.507, 18.815], [2.773, 4.39, 18.726], [0.319, 8.254, 18.782], [0.292, 0.522, 18.821], [0.371, 4.353, 18.742], [3.996, 8.266, 18.824], [3.968, 0.496, 18.817], [4.05, 4.382, 18.734], [5.707, 10.22, 20.631], [5.74, 2.409, 20.549], [5.789, 6.323, 20.512], [3.319, 10.21, 20.73], [3.348, 2.467, 20.552], [3.388, 6.34, 20.612], [0.922, 10.216, 20.621], [0.96, 2.441, 20.545], [0.992, 6.318, 20.511], [2.612, 0.556, 22.572], [2.786, 4.39, 22.28], [2.732, 8.199, 22.391], [0.197, 0.554, 22.286], [0.39, 4.361, 22.292], [0.346, 8.262, 22.418], [3.881, 0.586, 22.53], [4.074, 4.405, 22.296], [4.025, 8.184, 22.416]]}}, {"contact_face": "(103)", "contact_strains_percent": [5.3, -3.9], "area_angstrom2": 70.6, "formula": "C39Ga72O113Y22", "electron_barrier_eV": 0.08, "hole_barrier_eV": 4.1, "interface_energy_J_per_m2": -1.1, "k_mesh": [4, 4, 1], "largest_force_eV_per_angstrom": 0.097, "relaxation_settled": true, "thickest_mixed_layer_angstrom": 1.9, "contact_atoms": 61, "contact_atoms_over_3.6_angstrom_from_the_semiconductors": 34, "structure_from_the_learned_potential": {"lattice_angstrom": [[6.077, 5.808, 0.0], [-6.077, 5.808, 0.0], [-0.738, 1.118, 41.192]], "species": ["C", "C", "C", "Y", "Y", "Y", "C", "C", "C", "C", "C", "C", "C", "C", "Y", "Y", "O", "Ga", "O", "Ga", "O", "O", "Y", "Ga", "O", "O", "O", "O", "Ga", "O", "O", "O", "O", "O", "Ga", "O", "O", "O", "Ga", "Ga", "Ga", "Ga", "Ga", "Ga", "Ga", "O", "O", "O", "O", "O", "O", "O", "O", "Ga", "Ga", "Ga", "Ga", "Ga", "Ga", "Ga", "Ga", "O", "O", "O", "O", "O", "O", "O", "O", "O", "O", "O", "O", "O", "O", "O", "O", "Ga", "Ga", "Ga", "Ga", "Ga", "Ga", "Ga", "Ga", "O", "O", "O", "O", "O", "O", "O", "O", "Ga", "Ga", "Ga", "Ga", "Ga", "Ga", "Ga", "Ga", "O", "O", "O", "O", "O", "O", "O", "O", "O", "O", "O", "O", "O", "O", "O", "O", "Ga", "Ga", "Ga", "Ga", "Ga", "Ga", "Ga", "Ga", "O", "O", "O", "O", "O", "O", "O", "O", "Ga", "Ga", "Ga", "Ga", "Ga", "Ga", "Ga", "Ga", "O", "O", "O", "O", "O", "O", "O", "O", "O", "O", "O", "O", "O", "O", "O", "O", "Ga", "Ga", "Ga", "Ga", "Ga", "Ga", "Ga", "Ga", "O", "O", "O", "O", "O", "O", "O", "O", "Ga", "Ga", "Ga", "Ga", "Ga", "O", "O", "Ga", "Ga", "Ga", "O", "O", "O", "O", "O", "O", "O", "O", "Ga", "Ga", "O", "O", "Ga", "O", "O", "Y", "Y", "O", "O", "Ga", "Y", "O", "Y", "C", "C", "C", "C", "C", "C", "C", "Y", "Y", "Y", "C", "C", "C", "C", "C", "C", "Y", "Y", "Y", "C", "C", "C", "C", "C", "C", "Y", "Y", "Y", "C", "C", "C", "C", "C", "C", "Y", "Y", "Y", "C", "C", "C"], "cartesian_positions_angstrom": [[-4.958, 5.327, -16.636], [1.179, 3.898, -16.538], [1.181, 7.698, -16.468], [-0.551, 1.861, -16.565], [-0.755, 9.446, -16.49], [-0.534, 5.791, -16.4], [3.688, 5.658, -16.384], [-2.321, 3.761, -16.109], [1.709, 2.67, -15.904], [-3.118, 8.092, -15.636], [-1.947, 7.578, -15.402], [1.22, 7.95, -15.205], [4.391, 5.793, -15.355], [-1.651, 3.863, -15.046], [-4.333, 4.285, -14.103], [1.579, 4.199, -13.812], [-0.132, 5.847, -13.489], [-1.495, 7.395, -13.367], [-5.541, 5.991, -13.44], [1.352, 7.239, -13.2], [-2.796, 5.805, -13.14], [2.637, 5.914, -13.144], [4.594, 6.832, -13.123], [-1.448, 4.358, -13.034], [-0.002, 8.625, -12.93], [-2.979, 2.912, -12.844], [-3.137, 8.485, -12.85], [-0.055, 2.942, -12.823], [-4.232, 6.961, -12.693], [-1.492, 4.309, -11.059], [1.473, 7.389, -11.112], [-1.526, 7.439, -11.121], [-1.508, 10.142, -11.01], [1.534, 4.212, -11.02], [-0.024, 8.833, -10.944], [1.518, 10.057, -10.997], [-1.506, 1.586, -10.934], [1.502, 1.512, -10.908], [2.981, 8.739, -10.874], [3.113, 3.063, -10.847], [0.023, 2.948, -10.818], [1.51, 5.824, -10.074], [-1.508, 5.916, -10.047], [4.548, 5.827, -9.904], [-4.553, 5.723, -9.889], [0.004, 5.857, -9.035], [2.985, 5.868, -8.993], [-2.99, 5.85, -8.986], [-0.007, 8.704, -8.985], [-3.04, 2.904, -8.964], [3.053, 2.893, -8.947], [-0.003, 0.06, -8.932], [0.001, 2.909, -8.927], [1.506, 8.714, -7.896], [-1.528, 2.923, -7.867], [-1.502, 8.725, -7.874], [1.532, 2.918, -7.865], [0.002, 5.741, -7.048], [3.023, 5.742, -7.028], [-3.023, 5.737, -7.023], [-0.0, 11.54, -7.002], [-4.549, 4.527, -7.045], [4.548, 4.533, -7.024], [1.515, 4.528, -7.01], [-1.511, 4.527, -7.003], [1.511, 7.15, -6.909], [4.546, 7.148, -6.906], [-1.508, 7.147, -6.906], [-4.545, 7.144, -6.902], [-3.04, 5.958, -5.068], [0.002, 0.15, -5.065], [0.001, 5.959, -5.071], [3.039, 5.96, -5.068], [-3.038, 8.578, -4.931], [0.0, 2.77, -4.931], [0.0, 8.578, -4.931], [3.038, 8.578, -4.931], [-1.519, 7.369, -4.864], [1.519, 1.561, -4.864], [1.519, 7.369, -4.864], [-1.519, 1.561, -4.864], [-3.038, 4.38, -4.054], [0.0, 10.188, -4.054], [0.0, 4.38, -4.054], [3.038, 4.38, -4.054], [-1.519, 4.423, -3.02], [-4.557, 4.423, -3.02], [1.519, 4.423, -3.02], [4.557, 4.423, -3.02], [-1.519, 7.234, -2.931], [-4.557, 7.234, -2.931], [1.519, 7.234, -2.931], [4.557, 7.234, -2.931], [0.0, 7.276, -1.897], [-3.038, 7.276, -1.897], [3.038, 7.276, -1.897], [0.0, 1.469, -1.897], [-1.519, 4.288, -1.087], [1.519, 10.096, -1.087], [1.519, 4.288, -1.087], [-1.519, 10.096, -1.087], [0.0, 3.079, -1.02], [-3.038, 3.079, -1.02], [3.038, 3.079, -1.02], [0.0, 8.886, -1.02], [0.0, 5.69, -0.913], [-3.038, 5.69, -0.913], [3.038, 5.69, -0.913], [0.0, 11.498, -0.913], [-1.519, 4.504, 0.913], [-4.557, 4.504, 0.913], [1.519, 4.504, 0.913], [4.557, 4.504, 0.913], [-1.519, 7.116, 1.02], [-4.557, 7.116, 1.02], [1.519, 7.116, 1.02], [4.557, 7.116, 1.02], [0.0, 5.907, 1.087], [-3.038, 5.907, 1.087], [3.038, 5.907, 1.087], [0.0, 0.099, 1.087], [-1.519, 2.918, 1.897], [1.519, 8.726, 1.897], [1.519, 2.918, 1.897], [-1.519, 8.726, 1.897], [0.0, 2.961, 2.931], [-3.038, 2.961, 2.931], [3.038, 2.961, 2.931], [0.0, 8.769, 2.931], [0.0, 5.772, 3.02], [-3.038, 5.772, 3.02], [3.038, 5.772, 3.02], [0.0, 11.58, 3.02], [1.519, 5.814, 4.054], [-1.519, 5.814, 4.054], [4.557, 5.814, 4.054], [-4.557, 5.814, 4.054], [0.0, 2.826, 4.864], [3.038, 8.634, 4.864], [-3.038, 8.634, 4.864], [0.0, 8.634, 4.864], [1.519, 1.616, 4.931], [-1.519, 1.616, 4.931], [-1.519, 7.424, 4.931], [1.519, 7.424, 4.931], [1.52, 4.235, 5.068], [-1.522, 4.238, 5.062], [-1.517, 10.041, 5.065], [1.52, 10.046, 5.068], [-0.005, 3.051, 6.894], [3.051, 3.051, 6.898], [-3.044, 3.042, 6.899], [-0.003, 8.846, 6.908], [-0.02, 11.463, 7.005], [0.012, 5.677, 7.007], [3.041, 5.666, 7.011], [-3.033, 5.653, 7.047], [-1.506, 4.458, 7.014], [-4.571, 4.456, 7.022], [1.524, 4.459, 7.034], [4.55, 4.446, 7.039], [-0.037, 1.465, 7.852], [-3.008, 7.286, 7.872], [3.03, 7.276, 7.872], [0.018, 7.272, 7.894], [1.508, 1.488, 8.863], [-1.488, 4.319, 8.952], [-1.498, 7.328, 8.972], [4.533, 7.265, 8.959], [1.483, 10.09, 8.972], [1.537, 7.3, 8.985], [1.545, 4.379, 8.992], [-1.533, 10.129, 9.027], [-3.035, 4.455, 9.878], [0.016, 4.309, 9.996], [3.036, 4.455, 10.035], [-0.01, 10.033, 10.016], [-4.595, 7.252, 10.748], [-3.076, 6.001, 10.84], [0.007, 2.714, 10.896], [-1.488, 7.086, 10.903], [-1.489, 1.519, 10.89], [1.46, 7.139, 10.906], [0.018, 5.871, 11.005], [2.907, 2.889, 11.049], [6.074, 5.848, 10.983], [-2.938, 2.958, 11.054], [3.046, 5.999, 11.108], [0.053, 8.532, 11.112], [-4.651, 7.163, 12.81], [-1.709, 7.342, 12.821], [-3.303, 3.233, 12.84], [-3.248, 8.317, 12.897], [-1.338, 1.448, 12.948], [1.745, 7.456, 12.976], [-5.928, 5.825, 12.913], [1.456, 10.249, 13.41], [-1.172, 10.434, 13.418], [-0.138, 8.554, 13.599], [3.144, 5.855, 13.771], [2.361, 3.825, 14.045], [-2.239, 3.682, 14.232], [-0.613, 2.684, 14.346], [-3.485, 5.161, 15.322], [-2.607, 7.065, 15.652], [1.991, 2.859, 15.938], [0.516, 0.614, 16.013], [0.242, 8.718, 16.047], [-0.228, 4.739, 16.241], [3.458, 6.3, 16.197], [0.739, 0.984, 17.216], [0.816, 8.73, 17.164], [0.643, 4.708, 17.163], [-1.06, 6.808, 17.236], [-0.928, 10.65, 17.505], [-1.135, 2.72, 17.572], [3.337, 6.573, 17.453], [-2.855, 4.768, 17.763], [-2.818, 8.825, 18.006], [-2.445, 4.861, 18.968], [-2.253, 8.737, 19.149], [3.494, 6.817, 18.783], [1.91, 4.938, 19.283], [1.861, 8.696, 19.39], [-4.171, 6.83, 19.428], [0.051, 10.703, 19.665], [-0.011, 2.907, 19.646], [-0.059, 6.773, 19.483], [0.599, 10.677, 20.833], [0.584, 2.97, 20.793], [0.461, 6.824, 20.658], [-1.206, 4.886, 21.249], [-1.152, 8.756, 21.342], [4.749, 6.801, 20.991], [2.992, 4.895, 21.436], [-3.054, 2.883, 21.464], [-3.087, 6.803, 21.589], [3.564, 4.782, 22.596], [-2.431, 2.925, 22.593], [-2.553, 6.915, 22.751], [-4.342, 4.763, 22.964], [1.648, 3.022, 22.903], [1.642, 6.782, 22.776], [-0.082, 4.976, 23.388], [0.105, 8.692, 23.431], [0.011, 0.979, 23.383]]}, "structure_relaxed_in_r2scan": {"lattice_angstrom": [[6.077, 5.808, 0.0], [-6.077, 5.808, 0.0], [-0.77, 1.191, 41.252]], "species": ["C", "C", "C", "Y", "Y", "Y", "C", "C", "C", "C", "C", "C", "C", "C", "Y", "Y", "O", "Ga", "O", "Ga", "O", "O", "Y", "Ga", "O", "O", "O", "O", "Ga", "O", "O", "O", "O", "O", "Ga", "O", "O", "O", "Ga", "Ga", "Ga", "Ga", "Ga", "Ga", "Ga", "O", "O", "O", "O", "O", "O", "O", "O", "Ga", "Ga", "Ga", "Ga", "Ga", "Ga", "Ga", "Ga", "O", "O", "O", "O", "O", "O", "O", "O", "O", "O", "O", "O", "O", "O", "O", "O", "Ga", "Ga", "Ga", "Ga", "Ga", "Ga", "Ga", "Ga", "O", "O", "O", "O", "O", "O", "O", "O", "Ga", "Ga", "Ga", "Ga", "Ga", "Ga", "Ga", "Ga", "O", "O", "O", "O", "O", "O", "O", "O", "O", "O", "O", "O", "O", "O", "O", "O", "Ga", "Ga", "Ga", "Ga", "Ga", "Ga", "Ga", "Ga", "O", "O", "O", "O", "O", "O", "O", "O", "Ga", "Ga", "Ga", "Ga", "Ga", "Ga", "Ga", "Ga", "O", "O", "O", "O", "O", "O", "O", "O", "O", "O", "O", "O", "O", "O", "O", "O", "Ga", "Ga", "Ga", "Ga", "Ga", "Ga", "Ga", "Ga", "O", "O", "O", "O", "O", "O", "O", "O", "Ga", "Ga", "Ga", "Ga", "Ga", "O", "O", "Ga", "Ga", "Ga", "O", "O", "O", "O", "O", "O", "O", "O", "Ga", "Ga", "O", "O", "Ga", "O", "O", "Y", "Y", "O", "O", "Ga", "Y", "O", "Y", "C", "C", "C", "C", "C", "C", "C", "Y", "Y", "Y", "C", "C", "C", "C", "C", "C", "Y", "Y", "Y", "C", "C", "C", "C", "C", "C", "Y", "Y", "Y", "C", "C", "C", "C", "C", "C", "Y", "Y", "Y", "C", "C", "C"], "cartesian_positions_angstrom": [[-4.894, 5.317, -16.671], [1.134, 3.886, -16.429], [1.192, 7.721, -16.494], [-0.53, 1.806, -16.625], [-0.765, 9.405, -16.625], [-0.489, 5.733, -16.434], [3.61, 5.622, -16.359], [-2.305, 3.713, -16.148], [1.754, 2.656, -15.924], [-3.104, 8.056, -15.65], [-1.92, 7.556, -15.427], [1.198, 8.024, -15.229], [4.346, 5.749, -15.351], [-1.663, 3.727, -15.052], [-4.27, 4.406, -14.326], [1.623, 4.245, -13.877], [-0.14, 5.811, -13.561], [-1.479, 7.4, -13.482], [-5.522, 6.042, -13.474], [1.362, 7.305, -13.348], [-2.767, 5.836, -13.13], [2.625, 5.986, -13.098], [4.593, 6.928, -13.222], [-1.441, 4.366, -13.082], [-0.026, 8.533, -12.863], [-3.013, 2.964, -12.836], [-3.133, 8.506, -12.826], [-0.031, 2.996, -12.79], [-4.21, 6.977, -12.693], [-1.498, 4.315, -11.031], [1.486, 7.415, -10.993], [-1.546, 7.46, -10.967], [-1.498, 10.117, -10.95], [1.546, 4.207, -10.925], [-0.022, 8.782, -10.93], [1.495, 10.042, -10.912], [-1.502, 1.596, -10.946], [1.498, 1.511, -10.893], [2.962, 8.743, -10.894], [3.122, 3.055, -10.843], [0.021, 2.968, -10.832], [1.517, 5.836, -10.043], [-1.521, 5.897, -10.013], [4.549, 5.841, -9.934], [-4.569, 5.735, -9.882], [0.0, 5.839, -8.987], [3.009, 5.868, -8.956], [-3.012, 5.842, -8.942], [-0.008, 8.714, -8.918], [-3.028, 2.912, -8.935], [3.043, 2.905, -8.897], [-0.019, 0.068, -8.904], [-0.004, 2.906, -8.906], [1.517, 8.722, -7.896], [-1.527, 2.925, -7.865], [-1.509, 8.733, -7.863], [1.521, 2.926, -7.864], [0.0, 5.739, -7.046], [3.026, 5.737, -7.028], [-3.028, 5.731, -7.018], [-0.005, 11.534, -7.0], [-4.551, 4.52, -6.983], [4.546, 4.525, -6.951], [1.511, 4.525, -6.959], [-1.512, 4.52, -6.954], [1.517, 7.151, -6.875], [4.547, 7.152, -6.864], [-1.514, 7.145, -6.868], [-4.554, 7.149, -6.866], [-3.041, 5.965, -5.034], [0.001, 0.158, -5.032], [0.001, 5.967, -5.037], [3.036, 5.968, -5.034], [-3.038, 8.578, -4.931], [0.0, 2.77, -4.931], [0.0, 8.578, -4.931], [3.038, 8.578, -4.931], [-1.519, 7.369, -4.864], [1.519, 1.561, -4.864], [1.519, 7.369, -4.864], [-1.519, 1.561, -4.864], [-3.038, 4.38, -4.054], [0.0, 10.188, -4.054], [0.0, 4.38, -4.054], [3.038, 4.38, -4.054], [-1.519, 4.423, -3.02], [-4.557, 4.423, -3.02], [1.519, 4.423, -3.02], [4.557, 4.423, -3.02], [-1.519, 7.234, -2.931], [-4.557, 7.234, -2.931], [1.519, 7.234, -2.931], [4.557, 7.234, -2.931], [0.0, 7.276, -1.897], [-3.038, 7.276, -1.897], [3.038, 7.276, -1.897], [0.0, 1.469, -1.897], [-1.519, 4.288, -1.087], [1.519, 10.096, -1.087], [1.519, 4.288, -1.087], [-1.519, 10.096, -1.087], [0.0, 3.079, -1.02], [-3.038, 3.079, -1.02], [3.038, 3.079, -1.02], [0.0, 8.886, -1.02], [0.0, 5.69, -0.913], [-3.038, 5.69, -0.913], [3.038, 5.69, -0.913], [0.0, 11.498, -0.913], [-1.519, 4.504, 0.913], [-4.557, 4.504, 0.913], [1.519, 4.504, 0.913], [4.557, 4.504, 0.913], [-1.519, 7.116, 1.02], [-4.557, 7.116, 1.02], [1.519, 7.116, 1.02], [4.557, 7.116, 1.02], [0.0, 5.907, 1.087], [-3.038, 5.907, 1.087], [3.038, 5.907, 1.087], [0.0, 0.099, 1.087], [-1.519, 2.918, 1.897], [1.519, 8.726, 1.897], [1.519, 2.918, 1.897], [-1.519, 8.726, 1.897], [0.0, 2.961, 2.931], [-3.038, 2.961, 2.931], [3.038, 2.961, 2.931], [0.0, 8.769, 2.931], [0.0, 5.772, 3.02], [-3.038, 5.772, 3.02], [3.038, 5.772, 3.02], [0.0, 11.58, 3.02], [1.519, 5.814, 4.054], [-1.519, 5.814, 4.054], [4.557, 5.814, 4.054], [-4.557, 5.814, 4.054], [0.0, 2.826, 4.864], [3.038, 8.634, 4.864], [-3.038, 8.634, 4.864], [0.0, 8.634, 4.864], [1.519, 1.616, 4.931], [-1.519, 1.616, 4.931], [-1.519, 7.424, 4.931], [1.519, 7.424, 4.931], [1.519, 4.228, 5.042], [-1.52, 4.23, 5.036], [-1.517, 10.034, 5.039], [1.52, 10.039, 5.042], [-0.005, 3.048, 6.865], [3.049, 3.046, 6.87], [-3.043, 3.037, 6.87], [0.001, 8.846, 6.877], [-0.02, 11.468, 6.969], [0.015, 5.679, 6.968], [3.043, 5.669, 6.971], [-3.034, 5.658, 6.991], [-1.506, 4.461, 7.01], [-4.569, 4.457, 7.022], [1.528, 4.46, 7.034], [4.552, 4.446, 7.043], [-0.042, 1.462, 7.858], [-3.012, 7.275, 7.87], [3.031, 7.268, 7.878], [0.024, 7.269, 7.892], [1.506, 1.481, 8.839], [-1.491, 4.317, 8.918], [-1.497, 7.326, 8.929], [4.532, 7.263, 8.94], [1.489, 10.093, 8.945], [1.537, 7.296, 8.961], [1.547, 4.366, 8.959], [-1.531, 10.129, 8.996], [-3.029, 4.427, 9.879], [0.016, 4.303, 9.977], [3.036, 4.438, 10.028], [-0.008, 10.038, 10.008], [-4.594, 7.236, 10.748], [-3.053, 6.006, 10.759], [-0.003, 2.701, 10.833], [-1.477, 7.101, 10.888], [-1.486, 1.495, 10.924], [1.463, 7.144, 10.928], [0.021, 5.871, 10.947], [2.911, 2.879, 11.025], [6.08, 5.835, 10.963], [-2.953, 2.956, 11.055], [3.047, 6.005, 11.038], [0.044, 8.517, 11.046], [-4.63, 7.134, 12.711], [-1.682, 7.336, 12.766], [-3.342, 3.245, 12.857], [-3.233, 8.276, 12.907], [-1.326, 1.419, 12.916], [1.719, 7.446, 12.933], [-5.915, 5.813, 12.954], [1.425, 10.235, 13.437], [-1.18, 10.407, 13.355], [-0.162, 8.536, 13.675], [3.146, 5.824, 13.822], [2.402, 3.791, 14.027], [-2.27, 3.662, 14.234], [-0.627, 2.733, 14.306], [-3.489, 5.1, 15.492], [-2.586, 7.032, 15.586], [1.984, 2.796, 15.94], [0.483, 0.664, 15.934], [0.25, 8.733, 16.062], [-0.214, 4.781, 16.214], [3.504, 6.302, 16.126], [0.767, 0.908, 17.17], [0.828, 8.783, 17.176], [0.644, 4.736, 17.144], [-1.096, 6.822, 17.322], [-0.955, 10.696, 17.519], [-1.132, 2.746, 17.641], [3.321, 6.605, 17.372], [-2.844, 4.809, 17.858], [-2.855, 8.78, 17.977], [-2.36, 4.864, 19.054], [-2.28, 8.788, 19.131], [3.402, 6.875, 18.696], [1.906, 4.947, 19.312], [1.902, 8.721, 19.418], [-4.206, 6.838, 19.372], [0.02, 10.752, 19.685], [-0.008, 2.887, 19.678], [-0.041, 6.817, 19.505], [0.597, 10.708, 20.836], [0.588, 2.94, 20.827], [0.462, 6.854, 20.693], [-1.179, 4.889, 21.25], [-1.201, 8.807, 21.273], [4.783, 6.802, 21.207], [2.955, 4.915, 21.4], [-3.046, 2.919, 21.481], [-3.057, 6.835, 21.566], [3.52, 4.843, 22.586], [-2.43, 2.953, 22.626], [-2.544, 6.935, 22.734], [-4.304, 4.785, 22.966], [1.68, 3.048, 22.889], [1.642, 6.798, 22.776], [-0.068, 5.083, 23.498], [0.118, 8.732, 23.476], [-0.038, 0.908, 23.391]]}}], "notes_on_the_results": {"notes": ["in cells 1 and 2 one or more of the contact's atoms have at least four O neighbours, as in their oxide, which the mixed layer's thickness can miss; the barrier is that of this reacted interface", "in cell 1 the two interfaces together hold much more O than the semiconductor's formula gives, as the search could add and remove atoms; a real contact with less O to draw on could have another barrier", "at electron barriers under 0.31 eV the Fermi level is inside r²SCAN's own conduction band, whose electrons may hold the barrier up", "in all of its cells the two crystals have mixed, so the interface isn't abrupt: the barrier there is that of the mixed layer found, and not of the contact's own crystal and face, and the interface energy includes the heat of that reaction, as far as this thin cell and short search let it go", "the search could add or remove atoms at the chemical potentials given, as if from a reservoir, and the interface energy includes what that gained; had the two crystals been their only source, with pure elements left over, the same cells would give −0.07 J/m², or less if those elements reacted in turn", "the valence edge is the highest level on the k-mesh, without spin–orbit coupling, so the gap and the hole barrier may be a little over this method's converged values"]}, "run_times": ["structure search with the learned potential PET-MAD, 3 runs (222 to 246 atoms): 675 to 1,074 s each on 16 vCPUs (AMD EPYC, Intel Xeon).", "r²SCAN relaxation, 2 runs (222 to 246 atoms): 464 to 1,134 s each on 16 vCPUs (AMD EPYC).", "r²SCAN single point (222 atoms): 586 s on 16 vCPUs (Intel Xeon).", "r²SCAN single point (246 atoms): 280 s on 60 vCPUs (AMD EPYC)."]}